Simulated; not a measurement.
{"formula": "SrAg4Bi", "space_group": "F-43m", "property": "electric field gradients and quadrupole couplings", "method": {"name": "r²SCAN", "program": "dft", "known_error": "In our tests on 74 crystals, 83 quadrupole couplings of various elements lay typically 10% from the measured ones, and within 25% four times in five, though small ones can be far off."}, "notes": ["The gradients are for atoms at rest. Vzz is the tensor's principal value of largest size.", "Spin–orbit coupling is left out, which can move the gradients at and beside Bi. In our tests it moved some heavy elements' by next to nothing, and Bi's in Bi₂Se₃ by over half."], "values": {"sites": {"Sr": {"Vzz_1e21_V_per_m2": 0.0}, "Ag": {"Vzz_1e21_V_per_m2": -10.8, "asymmetry": 0.0, "Vzz_axis": "along ⟨111⟩"}, "Bi": {"Vzz_1e21_V_per_m2": 0.0}}}, "structure": {"cell": {"a": 8.135}, "sites": [["Sr", "4a", 0, 0, 0], ["Ag", "16e", 0.6255, 0.6255, 0.6255], ["Bi", "4c", 0.25, 0.25, 0.25]], "relaxed_in": "r²SCAN", "starting_structure": "a calculated one from the Alexandria database"}, "ground_state": {"method": "r²SCAN", "program": "dft", "energy_above_hull_meV_per_atom": 111, "magnetic_order": "none"}, "notes_on_the_results": {"notes": ["Among the atoms of Ag, Vzz lies along 4 different directions.", "By Löwdin's projections, Ag's d orbitals hold 9.85 electrons, and dxy + dx²−y² − (dxz + dyz)/2 − dz² is 0.00, with z along the axis of Vzz. These counts move charge from anions to cations, so they compare only between sites with like neighbours, and to about 0.03 electron. A positive imbalance makes Vzz more positive, but uneven p orbitals, which aren't counted, often outweigh it.", "The remaining notes are on the crystal's structure and ground state.", "Spin–orbit coupling takes the ground state's density of states at the Fermi level from 0.30 to 0.40 per eV per atom."]}, "run_times": {"this_property": ["r²SCAN single point with electric field gradients, 2 runs (6 atoms): 8 s (11×11×11 k-mesh) and 12 s (14×14×14 k-mesh) on 4 vCPUs (AMD EPYC).", "r²SCAN single point (6 atoms, 9×9×9 k-mesh): 14 s on 4 vCPUs (Intel Xeon).", "Together these used 2.3 vCPU-minutes."]}}